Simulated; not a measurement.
{"formula": "ZrIrBi", "space_group": "F-43m", "property": "Seebeck coefficient against doping and temperature", "of": {"carriers": "holes"}, "method": {"name": "Boltzmann equation at a constant relaxation time, on r²SCAN's bands with spin–orbit coupling", "program": "The DFT code and BoltzTraP2 26.3.1", "known_error": "In our tests on 18 doped crystals with gaps under 1 eV in r²SCAN, it missed 76 measured coefficients by 24 μV/K in the median, and nine in ten by under 100."}, "notes": ["BoltzTraP2 interpolated the bands from 80 k-points that symmetry leaves distinct, and misses further points near the edges by about 1 meV.", "In an intermetallic compound of a transition metal, HSE06 can make the gap far too wide.", "The undoped values hang on the gap, and the coefficient above all on the assumption that electrons and holes have the same relaxation time. At 300 K they hold only for a perfect crystal, since a real one's defects can outnumber so few carriers.", "Each mass is that of one parabolic band with as many holes and the same conductivity or Seebeck coefficient. Those are of the holes alone, and count the undoped crystal's own among them.", "While one sign of carrier conducts, the coefficient depends on how the relaxation time changes with energy, and not on its length. The second set of values has scattering in proportion to the density of states, which in doped crystals missed measurements by more, nearly always falling short, and sometimes had the wrong sign.", "Doping only moves the Fermi level in the static crystal's bands, which is crude at 10²¹ per cm³. Phonon drag and polarons are left out, and whether the crystal can be so doped or so heated isn't calculated.", "The remaining notes are on the crystal's structure and ground state.", "Without spin–orbit coupling, the gap in r²SCAN of a compound of Pb, Bi or Po can be far wider than the real one, as it is in PbTe and Bi₂Te₃.", "With spin–orbit coupling a gap in r²SCAN is usually too narrow, so it needn't be nearer the real one than the gap without."], "caution": "Some of these results are doubtful; see the notes after them.", "structure": {"cell": {"a": 6.443}, "sites": [["Zr", "4a", 0, 0, 0], ["Ir", "4c", 0.25, 0.25, 0.25], ["Bi", "4b", 0.5, 0.5, 0.5]], "relaxed_in": "r²SCAN", "starting_structure": "a calculated one, made by putting other elements into a structure from the Materials Project or the Crystallography Open Database and relaxing it with the learned potential PET-OMat"}, "values": {"net_doping_per_cm3": [1e+18, 1e+19, 1e+20, 1e+21], "seebeck_coefficient_microvolt_per_K": {"300 K": [484, 289, 121, 60], "600 K": [375, 395, 215, 108], "900 K": [-61, 350, 291, 150]}, "seebeck_coefficient_with_scattering_by_density_of_states_microvolt_per_K": {"300 K": [425, 233, 74, -6], "600 K": [-341, 251, 136, 16], "900 K": [-231, -228, 149, 45]}, "conductivity_over_relaxation_time_1e18_per_ohm_m_s": {"300 K": [0.049, 0.48, 4.5, 35], "600 K": [0.057, 0.43, 4.2, 34], "900 K": [0.34, 0.46, 3.7, 32]}, "undoped_seebeck_coefficient_microvolt_per_K": {"300 K": -466, "600 K": -214, "900 K": -124}, "undoped_seebeck_coefficient_with_scattering_by_density_of_states_microvolt_per_K": {"300 K": -682, "600 K": -333, "900 K": -216}, "undoped_conductivity_over_relaxation_time_1e18_per_ohm_m_s": {"300 K": 0.00038, "600 K": 0.057, "900 K": 0.38}, "undoped_carriers_of_each_sign_per_cm3": {"300 K": 1200000000000000.0, "600 K": 2.3e+17, "900 K": 2e+18}, "fermi_level_below_the_valence_band_top_eV": {"300 K": [-0.08, -0.02, 0.07, 0.28], "600 K": [-0.22, -0.1, 0.04, 0.25], "900 K": [-0.32, -0.21, -0.03, 0.22]}, "conductivity_mass_in_electron_masses": {"300 K": [0.58, 0.58, 0.62, 0.8], "600 K": [0.65, 0.65, 0.68, 0.83], "900 K": [0.73, 0.74, 0.76, 0.89]}, "seebeck_mass_in_electron_masses": {"300 K": [0.93, 0.93, 0.98, 2.0], "600 K": [1.1, 1.1, 1.2, 2.0], "900 K": [1.4, 1.4, 1.5, 2.0]}, "highest_power_factor_over_relaxation_time_1e10_W_per_m_K2_s": {"300 K": 13, "600 K": 39, "900 K": 71}, "doping_at_that_power_factor_per_cm3": {"300 K": 1e+21, "600 K": 1e+21, "900 K": 1e+21}, "seebeck_coefficient_at_that_power_factor_microvolt_per_K": {"300 K": 60, "600 K": 108, "900 K": 150}, "with_a_coefficient_of_at_least_100_microvolt_per_K": {"highest_power_factor_over_relaxation_time_1e10_W_per_m_K2_s": {"300 K": 6.7}, "doping_at_that_power_factor_per_cm3": {"300 K": 1e+20}, "seebeck_coefficient_at_that_power_factor_microvolt_per_K": {"300 K": 121}}, "gap_of_these_bands_eV": 0.42}, "ground_state": {"method": "r²SCAN", "program": "dft", "energy_above_hull_meV_per_atom": 0, "magnetic_order": "none"}, "notes_on_the_results": {"notes": ["The undoped crystal's own electrons and holes change the coefficient by 10 μV/K or more up to 10¹⁸ per cm³ at 600 K and up to 10¹⁹ at 900 K, and the second set's often at heavier doping and lower temperature too. Those values, of which some even have their sign reversed, hang on the gap, and on giving electrons and holes the same relaxation time. HSE06 gives these bands a gap of 0.77 eV.", "The bands have a gap of 0.42 eV, against a gap of 0.55 eV without spin–orbit coupling.", "Within 0.3 eV of their top, the valence bands have maxima at Γ (one valley, shared by 2 bands) and at L (4 valleys, in one spin–orbit branch, 0.28 eV lower). Valleys with a barrier of under 15 meV between them count as one. Where the coupling parts the spins, a valley that is named for a point may lie beside it.", "The highest power factor is sought among the dopings of 10¹⁷ to 10²¹ per cm³ that give the coefficient the carriers' own sign, and leave the Fermi level within 0.5 eV of the gap. At 300, 600 and 900 K it is still rising at one of those limits. At 300 K its coefficient is under 100 μV/K in size, so the carriers' own conduction of heat would leave a poor thermoelectric."]}, "run_times": {"this_property": ["r²SCAN+SOC single point with band energies, 4 runs (3 atoms, 7×7×7 k-mesh): from 13 s (bands at 7 k-points) to 20 s (bands at 51 k-points) on 4 vCPUs (Intel Xeon), summing to 62 s.", "BoltzTraP2, band interpolation and Boltzmann transport (3 atoms, 10 bands, 80 irreducible k-points): 19 s on 4 vCPUs (AMD EPYC).", "BoltzTraP2, band interpolation and search for valleys (3 atoms, 10 bands, 80 irreducible k-points): 12 s on 4 vCPUs (AMD EPYC).", "Together these used 6.2 vCPU-minutes."]}}